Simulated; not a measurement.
{"material": "W(110) on NaCl(001) (rock salt structure)", "family": "metal films on oxides and halides", "design": {"metal": "W(110)", "substrate": "NaCl(001)"}, "interface": "W(110) on NaCl(001) (rock salt structure)", "metal_structure": "bcc", "model": "A clean film on a clean face, at 0 K. It is strained to a common cell with at least six of its atoms to a layer, and never to a smaller one or a multiple of that, even where the two lattices match, so it usually meets the face at many different sites. The work of adhesion is the work to part them, or twice the metal's surface energy if that is less. The contact angle follows from it by the Young–Dupré equation.", "method": "r²SCAN+rVV10 with PAW at 450 eV, in the DFT code. The learned potential PET-MAD searched for the face's reconstruction and the film's placing, and DFT relaxed the lowest that it found, with the ceramic's lower half held and the film's outer layers rigid. There is no dipole correction. Each material's crystal and surface energy, and an insulator's band edges, were calculated once beforehand, and aren't among this design's timed runs.", "check_against_measurements": {"summary": "The work of adhesion was compared with published wetting, mostly read at second hand (Harding 1970, Ogino 1973, Li 1992, Gladkikh 2015, and others). Nearly all is of liquid drops, whose works were divided by 0.78, the median ratio of the liquids' measured tensions to the calculated surface energies. On 46 pairs, changes were 0.73 J/m² off, against 0.84 for predicting none, but changes of substrate alone were no better than predicting none, and Fe, Co and Ni on silica came out about 1 J/m² too low. So the least change is supported only for a change of metal. A single contact angle, fitted to all pairs, does better, at 0.60. Pairs that reacted in the laboratory were left out, though some are allowed here, such as Ti on MgO. The angle was not scored, and the height and the barrier are unchecked. Three pairs that were found later, on Y₂O₃ and BaTiO₃, were missed by 0.4 to 0.6 J/m², and leave those figures nearly as they are. Only 16 of the listed crystals were compared, so the rest are unchecked, as are films of Sb, Bi and compounds.", "properties": {"work of adhesion": {"bar": "missed, with an error in a change of 0.73 J/m² where at most 0.45 was allowed, and 73% of signs right where 80% were needed", "least_change_taken_as_resolved": "0.8 J/m²"}}, "failed": {"a work of adhesion's change between two substrates": "an error in a change of 0.68 J/m², against a bar of 0.45 and 0.60 for predicting no change"}}, "work_of_adhesion_J_per_m2": 0.42, "work_to_part_J_per_m2": 0.42, "work_to_part_before_sides_relax_J_per_m2": 0.47, "work_to_part_by_PET_MAD_J_per_m2": 0.09, "given_back_as_sides_relax_J_per_m2": {"film": 0.05, "ceramic": 0.01}, "contact_angle_degrees": 153, "metal_surface_energy_J_per_m2": 3.91, "ceramic_surface_energy_mean_of_both_faces_J_per_m2": 0.27, "first_layer_above_highest_ceramic_atom_angstrom": 2.98, "first_layer_to_nearest_ceramic_atom": {"W–Na": {"least_angstrom": 3.3, "mean_angstrom": 3.54, "film_atoms": 9, "film_atoms_near_the_least": 6, "near_means_within_angstrom": 0.35}, "W–Cl": {"least_angstrom": 2.91, "mean_angstrom": 3.53, "film_atoms": 9, "film_atoms_near_the_least": 1, "near_means_within_angstrom": 0.35}}, "in_the_top_angstrom_of_a_cell_of_the_bare_face": "1 Cl and 1 Na", "area_angstrom2": 62.0, "film_principal_strains": [0.0168, -0.0414], "angle_as_laid_between_film_shortest_in_plane_bond_and_face_shortest_repeat_degrees": 0.0, "k_mesh": [3, 3, 1], "electron_barrier_with_HSE06_edges_eV": 2.67, "ceramic_HSE06_gap_on_its_mesh_eV": 6.65, "barrier_range_over_the_middle_atoms_eV": 0.18, "barrier_definition": "The bulk's HSE06 conduction edge, lined up on the electrostatic potential at the slab's middle atoms, less the slab's r²SCAN+rVV10 Fermi level. The range is the span of those atoms' line-ups. That span is between single sites of a thin, relaxed slab, and isn't the mean's error. In 173 test designs the innermost atoms alone moved the mean by at most about 0.25 eV.", "bulk_HSE06_and_r2SCAN_edges_seconds_on_16_CPUs": 3, "structure_relaxed_by_PET_MAD": {"cell_angstrom": [[7.873, 0.0, 0.0], [0.0, 7.873, 0.0], [0.0, 0.0, 26.465]], "elements": ["Na", "Na", "Na", "Na", "Cl", "Cl", "Cl", "Cl", "Na", "Na", "Na", "Na", "Cl", "Cl", "Cl", "Cl", "Na", "Na", "Na", "Na", "Cl", "Cl", "Cl", "Cl", "W", "W", "W", "W", "W", "W", "W", "W", "W", "W", "W", "W", "W", "W", "W", "W", "W", "W", "W", "W", "W", "W", "W", "W", "W", "W", "W", "W", "W", "W", "W", "W", "W", "W", "W", "W"], "positions_angstrom": [[1.97, 1.969, 5.595], [1.97, 5.905, 5.595], [5.907, 1.969, 5.595], [5.907, 5.905, 5.595], [0.001, 0.0, 5.5], [0.001, 3.937, 5.5], [3.938, 0.0, 5.5], [3.938, 3.937, 5.5], [0.0, 0.0, 8.342], [0.0, 3.937, 8.342], [3.937, 0.0, 8.342], [3.937, 3.937, 8.342], [1.968, 1.968, 8.342], [1.968, 5.905, 8.342], [5.905, 1.968, 8.342], [5.905, 5.905, 8.342], [1.968, 1.99, 11.118], [1.921, 5.888, 11.143], [5.874, 1.934, 11.157], [5.915, 5.94, 11.137], [-0.039, 0.045, 11.113], [-0.078, 3.877, 11.223], [3.968, -0.039, 11.222], [3.977, 4.014, 11.208], [9.726, 4.013, 14.335], [7.096, 3.113, 14.222], [12.346, 2.267, 14.308], [9.709, 6.635, 14.358], [7.102, 5.751, 14.318], [12.362, 4.902, 14.215], [9.737, 1.388, 14.362], [7.126, 8.369, 14.216], [12.323, 7.52, 14.159], [11.042, 3.149, 16.485], [8.394, 2.256, 16.476], [5.783, 1.381, 16.441], [11.051, 5.772, 16.468], [8.401, 4.877, 16.489], [5.784, 4.011, 16.458], [11.045, 8.389, 16.483], [8.399, 7.51, 16.492], [5.78, 6.639, 16.442], [9.72, 4.01, 18.729], [7.095, 3.136, 18.729], [12.344, 2.261, 18.729], [9.72, 6.635, 18.729], [7.095, 5.76, 18.729], [12.344, 4.885, 18.729], [9.72, 1.386, 18.729], [7.095, 8.384, 18.729], [12.344, 7.51, 18.729], [11.032, 3.136, 20.965], [8.407, 2.261, 20.965], [5.783, 1.386, 20.965], [11.032, 5.76, 20.965], [8.407, 4.885, 20.965], [5.783, 4.01, 20.965], [11.032, 8.384, 20.965], [8.407, 7.509, 20.965], [5.783, 6.635, 20.965]]}, "structure_relaxed_by_DFT": {"cell_angstrom": [[7.873, 0.0, 0.0], [0.0, 7.873, 0.0], [0.0, 0.0, 26.465]], "elements": ["Na", "Na", "Na", "Na", "Cl", "Cl", "Cl", "Cl", "Na", "Na", "Na", "Na", "Cl", "Cl", "Cl", "Cl", "Na", "Na", "Na", "Na", "Cl", "Cl", "Cl", "Cl", "W", "W", "W", "W", "W", "W", "W", "W", "W", "W", "W", "W", "W", "W", "W", "W", "W", "W", "W", "W", "W", "W", "W", "W", "W", "W", "W", "W", "W", "W", "W", "W", "W", "W", "W", "W"], "positions_angstrom": [[1.97, 1.969, 5.595], [1.97, 5.905, 5.595], [5.907, 1.969, 5.595], [5.907, 5.905, 5.595], [0.001, 0.0, 5.5], [0.001, 3.937, 5.5], [3.938, 0.0, 5.5], [3.938, 3.937, 5.5], [0.0, 0.0, 8.342], [0.0, 3.937, 8.342], [3.937, 0.0, 8.342], [3.937, 3.937, 8.342], [1.968, 1.968, 8.342], [1.968, 5.905, 8.342], [5.905, 1.968, 8.342], [5.905, 5.905, 8.342], [1.986, 1.992, 11.109], [1.94, 5.871, 11.114], [5.906, 1.965, 11.097], [5.956, 5.891, 11.09], [-0.022, 0.033, 11.09], [-0.028, 3.892, 11.103], [4.016, -0.062, 11.292], [3.975, 3.977, 11.131], [9.717, 4.018, 14.315], [7.096, 3.128, 14.248], [12.332, 2.282, 14.289], [9.696, 6.646, 14.344], [7.096, 5.745, 14.305], [12.352, 4.896, 14.236], [9.726, 1.392, 14.348], [7.127, 8.366, 14.234], [12.307, 7.531, 14.156], [11.033, 3.14, 16.482], [8.399, 2.262, 16.478], [5.787, 1.384, 16.44], [11.045, 5.768, 16.465], [8.41, 4.885, 16.487], [5.784, 4.012, 16.462], [11.044, 8.386, 16.477], [8.399, 7.511, 16.488], [5.774, 6.636, 16.445], [9.721, 4.012, 18.736], [7.097, 3.137, 18.736], [12.345, 2.262, 18.736], [9.721, 6.636, 18.736], [7.097, 5.762, 18.736], [12.345, 4.887, 18.736], [9.721, 1.388, 18.736], [7.097, 8.386, 18.736], [12.345, 7.511, 18.736], [11.033, 3.137, 20.972], [8.409, 2.262, 20.972], [5.784, 1.388, 20.972], [11.033, 5.762, 20.972], [8.409, 4.887, 20.972], [5.784, 4.012, 20.972], [11.033, 8.386, 20.972], [8.409, 7.511, 20.972], [5.784, 6.636, 20.972]]}, "run_times": ["search of a film's placings with PET-MAD (60 atoms): 40 s on 16 vCPUs (AMD EPYC).", "r²SCAN+rVV10 relaxation of a slab, 5 runs (24 to 60 atoms): 15 to 83 s each on 16 vCPUs (AMD EPYC).", "r²SCAN+rVV10 levels of a slab (60 atoms): 24 s on 16 vCPUs (AMD EPYC)."]}